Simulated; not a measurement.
{"subject": "Diffusion of one Fe adatom on monolayer 1T-PtS₂", "series": ["Adatoms on monolayer 1T-PtS₂, in which the adatom changes", "Fe adatoms on free-standing monolayers, in which the monolayer changes"], "substrate": "The cell has Pt₁₆S₃₂ and one adatom, in 14.09 × 14.09 Å at 60°, and is 18.0 Å high. The sheet is free-standing, with no atom held, and its unstrained r²SCAN+rVV10 lattice constant is 3.523 Å. The clean slab was relaxed in each semilocal method, also from one random shake, which found nothing lower by over 0.02 eV.", "method": {"r²SCAN+rVV10": "Plane-wave PAW in the DFT code, with a cutoff of 570 eV (the middle of a smooth one), 2 × 2 k-points centred on Γ, Gaussian smearing of 0.01 eV extrapolated to zero, and a dipole correction. Spin is collinear, with a free moment. Each site and saddle is converged to 0.03 eV/Å on DFT's own forces, and each saddle's DFT curvature along its path is negative or nearly zero, unless a doubt says otherwise. Forces had an SCF tolerance of 1e-6 eV an atom, which is looser than the default. Each energy had the default, and the program's search for lower electronic states. Its search took in a site that another search had found, and that proved lower in this method.", "rev-vdW-DF2": "Converged in the same way at its own lattice constant (+0.8%), with a cutoff of 420 eV. r²SCAN+rVV10's points didn't give its barriers, so it had a search of its own, from those paths.", "PBEsol": "Converged in the same way at its own lattice constant (+0.3%), with a cutoff of 420 eV. It had a search of its own, from r²SCAN+rVV10's paths. Its search took in a site that another search had found, and that proved lower in this method.", "HSE06+D3(BJ)": "Single points on r²SCAN+rVV10's structures, at 420 eV, with the search for lower electronic states. D3 has its published weights, under which its coefficients can jump along a path, so the barriers are HSE06's without it. Only each route's highest saddle was repeated.", "search": "The learned potential PET-OMat-S v1.0.0, corrected to this case's 121 r²SCAN+rVV10 points, proposed the structures. From 8 unlike places it found 4 sites and traced 6 paths between sites. Exchange with the surface's atoms isn't covered. Every energy here is DFT's, but which sites a saddle joins, and the stability of each point in other directions, rest on that corrected potential.", "left_out": "The energies have no zero-point or thermal part, and no spin–orbit coupling. The cell is neutral, and the surface has no defects but those named."}, "known_errors": ["Against 87 measured barriers on flat faces, mostly of metals, r²SCAN+rVV10's median error is 26% (0.08 eV), more often too high than too low, which misses our mark of 20%. Between cases that share an adatom or a substrate and differ by over 0.1 eV, it has the right order in 169 of 186 pairs, with a mean error of 47% of the mean difference. The measurements have errors too, and those of different laboratories sometimes differ severalfold. Only 9 of them aren't on metals (Ge(001), Si(001), TiO2(110), graphene), and there the median error is 31% (0.09 eV), or 26% in PBEsol.", "Against 26 measured adsorption energies of metal atoms, nearly all on metals, r²SCAN+rVV10's median error is 26% (0.53 eV; always guessing the measured median gives 15%), and it binds too strongly in 21. That misses our mark of 10%.", "A harder search from other starts, begun on another potential, was made for 10 random cases of this sort. It changed 1 of 8 barriers by over 0.03 eV (+0.03 eV), and 1 more had a value in only one of the searches. Rearranged structures are only met by chance, and it met one over 0.1 eV below the usual search's lowest in none of those cases. In one its lowest site was 0.4 eV (15%) higher.", "In 5 random cases on sheets, a wider cell changed barriers by a mean of 0.01 eV (2% of their mean size) and at most 0.02 eV, and adsorption energies by a mean of 0.03 eV (1% of their mean size) and at most 0.08 eV. In 1 case the larger cell gave no barrier."], "meanings": "An adsorption energy is from the clean slab and the free atom, and is negative where the atom binds. A barrier for hopping is the highest saddle on the lowest route that was found from the adatom's lowest site to a copy of it, less that site's energy. A structure counts as rearranged, and not as a site, if an atom of the slab has left its place, or if the adatom lies over 2 Å below where it would touch the slab from above (by covalent radii).", "doubts": ["Some of these results are doubtful; see the notes after them."], "energies_eV": {"barrier for hopping, in the easiest direction": {"rev-vdW-DF2": 0.344, "PBEsol": 0.726}, "adsorption energy": {"r²SCAN+rVV10": -2.637, "rev-vdW-DF2": -2.665, "PBEsol": -3.517, "HSE06+D3(BJ)": -2.21}, "adsorption energy in the rearranged structure": {"r²SCAN+rVV10": -3.362}}, "not_found": ["The barrier for hopping in the easiest direction isn't given in r²SCAN+rVV10 and HSE06, as r²SCAN+rVV10's lowest route runs below the site from which it starts, by 0.24 eV on the corrected potential, so the atom may be trapped on the way. That route's top lies 0.41 and 0.85 eV above the site."], "agreement_between_methods": ["The barrier for hopping spans 0.382 eV among these 2 methods, or 71% of their mean size.", "The adsorption energy spans 1.307 eV among these 4 methods, or 47% of their mean size.", "They agree on the sign of each energy that more than one of them gives."], "rates_per_second": {"about": "At 25, 100, 250 and 400 °C, for crossing one copy of that saddle from the site that its barrier counts from, by transition-state theory with no tunnelling or recrossing. The prefactors haven't been checked against measurements, and an error of 0.1 eV in a barrier changes a rate 49-fold at 25 °C and 5.6-fold at 400 °C.", "hopping, in the easiest direction": {"prefactor": "6.2e12, 7.8e12, 1.1e13, 1.4e13 (assumed to be kT/h, so these rates may be tenfold off or more)", "rev-vdW-DF2": "9.5e6, 1.8e8, 5.3e9, 3.7e10", "PBEsol": "3.3e0, 1.2e3, 1.1e6, 5.1e7", "fastest_over_slowest": "2.9e6, 1.4e5, 4.8e3, 7.2e2"}}, "sites_and_saddles_in_r²SCAN+rVV10": {"lowest site": {"nearest_neighbours_A": "1 S at 2.23, 2 S at 2.37, 1 Pt at 2.41", "height_over_the_clean_slab's_outermost_atom_A": 0.79, "most_displaced_atom_of_the_slab": "S, by 0.70 Å", "adatom's_Bader_charge_e": 0.94, "adatom's_Hirshfeld_moment_muB": 3.29, "cell's_moment_muB": 4.0, "highest_filled_and_lowest_empty_level_at_the_sampled_k_points_from_the_vacuum_eV": {"r²SCAN+rVV10": [-5.22, -4.68], "HSE06+D3(BJ)": [-5.43, -4.3]}, "atoms_around_the_adatom_A": "Fe 0.00 0.00 0.00; S -1.91 1.10 -0.32; S 0.36 -2.16 -0.89; S 2.05 0.77 -0.89; Pt 0.40 -0.23 -2.37; Pt -1.50 2.89 -1.90; Pt -3.26 -0.15 -1.90; S -1.54 -1.12 -3.26; S 0.21 1.90 -3.26; S -3.22 -2.23 -0.74; S 0.32 3.90 -0.74; Pt -1.47 -3.20 -2.04; Pt 2.04 2.87 -2.04"}, "saddle of the hop, whose barrier isn't given": {"energy_over_the_lowest_site_eV": 0.406, "place": "the site above a chalcogen of the lower plane", "nearest_neighbours_A": "1 S at 2.17, 1 S at 2.19, 1 S at 2.23, 1 Pt at 2.76, 1 Pt at 2.85, 1 Pt at 2.88", "height_over_the_clean_slab's_outermost_atom_A": 0.76, "most_displaced_atom_of_the_slab": "S, by 0.31 Å", "adatom's_Bader_charge_e": 0.9, "adatom's_Hirshfeld_moment_muB": 2.84, "cell's_moment_muB": 2.0, "highest_filled_and_lowest_empty_level_at_the_sampled_k_points_from_the_vacuum_eV": {"HSE06+D3(BJ)": [-5.0, -4.69]}, "adatom's_rough_share_of_the_motion_along_the_path": 0.14, "atoms_around_the_adatom_A": "Fe 0.00 0.00 0.00; S -0.22 2.09 -0.53; S 1.75 -1.16 -0.62; S -1.84 -1.10 -0.63; Pt 1.74 0.93 -1.93; Pt -1.86 0.97 -1.93; Pt -0.05 -2.13 -1.94; S -0.05 -0.05 -3.14; S 3.51 1.96 -0.74"}, "other site 1": {"energy_over_the_lowest_site_eV": 0.202, "nearest_neighbours_A": "1 S at 2.17, 1 S at 2.27, 1 Pt at 2.50, 1 S at 2.50, 1 Pt at 2.79", "height_over_the_clean_slab's_outermost_atom_A": 0.59, "most_displaced_atom_of_the_slab": "S, by 0.85 Å", "adatom's_Bader_charge_e": 0.96, "adatom's_Hirshfeld_moment_muB": 3.15, "cell's_moment_muB": 4.0, "highest_filled_and_lowest_empty_level_at_the_sampled_k_points_from_the_vacuum_eV": {"r²SCAN+rVV10": [-5.21, -4.9]}, "atoms_around_the_adatom_A": "Fe 0.00 0.00 0.00; S -0.84 1.99 -0.07; S 1.56 -1.56 -0.54; Pt 1.57 0.51 -1.87; S -2.00 -1.43 -0.47; Pt -2.12 0.63 -1.71; S -0.31 -0.37 -2.97; Pt -0.28 -2.47 -1.81; S 3.29 1.53 -0.64; Pt -0.33 3.66 -1.70; S 1.39 2.56 -2.94"}, "other site 2": {"energy_over_the_lowest_site_eV": 0.244, "place": "the site above a chalcogen of the lower plane", "nearest_neighbours_A": "3 S at 2.24, 3 Pt at 3.01", "height_over_the_clean_slab's_outermost_atom_A": 1.02, "most_displaced_atom_of_the_slab": "S, by 0.11 Å", "adatom's_Bader_charge_e": 0.86, "adatom's_Hirshfeld_moment_muB": 3.12, "cell's_moment_muB": 3.5, "atoms_around_the_adatom_A": "Fe 0.00 0.00 0.00; S 0.01 2.05 -0.91; S -1.78 -1.03 -0.91; S 1.78 -1.02 -0.91; Pt -1.77 1.03 -2.21; Pt 0.01 -2.04 -2.21; Pt 1.78 1.03 -2.21; S 0.01 0.00 -3.45"}, "other site 3": {"energy_over_the_lowest_site_eV": 0.304, "place": "the site above Pt", "nearest_neighbours_A": "3 S at 2.28, 1 Pt at 2.65", "height_over_the_clean_slab's_outermost_atom_A": 1.16, "most_displaced_atom_of_the_slab": "Pt, by 0.24 Å", "adatom's_Bader_charge_e": 0.82, "adatom's_Hirshfeld_moment_muB": 2.98, "cell's_moment_muB": 2.5, "atoms_around_the_adatom_A": "Fe 0.00 0.00 0.00; S 0.00 -1.95 -1.18; S -1.69 0.98 -1.18; S 1.69 0.98 -1.18; Pt 0.00 0.00 -2.65; S 3.53 -2.04 -1.15; S -3.53 -2.04 -1.15; S 0.00 4.08 -1.15; Pt 1.78 -3.05 -2.40; Pt -3.53 -0.02 -2.40; Pt 1.75 3.07 -2.40; Pt 3.53 -0.02 -2.40; Pt -1.79 -3.05 -2.40; Pt -1.75 3.07 -2.40"}, "rearranged structure": {"energy_over_the_lowest_site_eV": -0.725, "nearest_neighbours_A": "1 S at 2.26, 2 S at 2.27, 1 Pt at 2.41", "height_over_the_clean_slab's_outermost_atom_A": -0.29, "most_displaced_atom_of_the_slab": "Pt, by 1.46 Å, with its neighbours 2 S at 2.27, 1 S at 2.34, 1 Fe at 2.41 Å", "adatom's_Bader_charge_e": 1.21, "adatom's_Hirshfeld_moment_muB": 3.7, "cell's_moment_muB": 4.0, "highest_filled_and_lowest_empty_level_at_the_sampled_k_points_from_the_vacuum_eV": {"r²SCAN+rVV10": [-5.75, -5.24]}, "atoms_around_the_adatom_A": "Fe 0.00 0.00 0.00; S 0.00 -2.21 0.45; S -1.93 1.10 0.47; S 1.93 1.10 0.47; Pt 0.00 -0.20 -2.40; S 0.00 2.14 -2.31; S -2.09 -1.07 -2.38; S 2.09 -1.07 -2.39; Pt -1.78 -3.01 -0.95; Pt 1.78 -3.01 -0.95; Pt -1.76 3.04 -0.93; Pt 1.76 3.04 -0.94; Pt -3.58 0.02 -0.90; Pt 3.58 0.02 -0.90; S 0.00 4.06 0.30; S 3.54 -2.03 0.32; S -3.55 -2.03 0.32"}}, "in_the_other_searches": {"rev-vdW-DF2": {"lowest site": {"nearest_neighbours_A": "1 S at 2.02, 2 Pt at 2.44", "size_of_the_adatom's_moment_muB": 2.23}, "saddle of the easiest hop": {"nearest_neighbours_A": "1 S at 2.06, 1 S at 2.30, 1 Pt at 2.47", "size_of_the_adatom's_moment_muB": 2.53}}, "PBEsol": {"lowest site": {"nearest_neighbours_A": "2 S at 2.24, 1 S at 2.25, 1 Pt at 2.41", "size_of_the_adatom's_moment_muB": 3.37}, "saddle of the easiest hop": {"nearest_neighbours_A": "1 S at 2.17, 1 S at 2.21, 1 Pt at 2.43, 2 S at 2.46, 1 Pt at 2.58, 1 Pt at 2.76", "size_of_the_adatom's_moment_muB": 2.79}}}, "clean_surface": {"band_edges_on_a_Γ_centred_3x3_mesh_from_the_vacuum_eV": {"r²SCAN+rVV10": [-6.68, -4.6], "HSE06+D3(BJ)": [-7.04, -4.33]}, "the_same_at_the_k_points_of_the_adatom's_runs,_which_can_miss_the_edges": {"r²SCAN+rVV10": [-6.68, -4.6], "HSE06+D3(BJ)": [-7.08, -4.33]}}, "free_atom": {"moment_muB": {"r²SCAN+rVV10": 4.0, "rev-vdW-DF2": 4.0, "PBEsol": 4.0, "HSE06+D3(BJ)": 4.0}}, "notes_on_the_results": {"doubts": ["The search in r²SCAN+rVV10 ended with a site or path that DFT hadn't converged and that might change a barrier.", "The search met a structure in which the atom has gone beneath the surface, or displaced or reacted with its atoms, and which is 0.72 eV lower in r²SCAN+rVV10. So any barriers are those of a metastable adatom, and the barrier to that structure, which wasn't calculated, may be lower.", "In r²SCAN+rVV10 the other site 2 and other site 3 have partly filled or nearly touching levels, so the energy and moment there may depend on the cell and the k-mesh, and no polaron was sought.", "In r²SCAN+rVV10 and HSE06+D3(BJ) the spin differs between a site and its saddle. The barrier assumes that it changes freely, and a crossing of the two states elsewhere on the path could lie higher.", "The methods give the adatom unlike spins at its lowest site, with 3.3 μB in r²SCAN+rVV10, 2.2 μB in rev-vdW-DF2, 3.4 μB in PBEsol and 3.4 μB in HSE06+D3(BJ)."]}, "run_times": ["r²SCAN+rVV10 scan of a sheet's lattice constant in the DFT code (3 atoms): 19 s on 8 vCPUs (AMD EPYC).", "r²SCAN+rVV10 relaxation of a clean slab (48 atoms): 124 s on 16 vCPUs (AMD EPYC).", "search for sites and paths on the learned potential PET-OMat-S v1.0.0 (49 atoms): 279 s on 8 vCPUs (AMD EPYC).", "r²SCAN+rVV10 single points that steer the search in the DFT code, 7 runs (49 atoms): 15 to 29 s each on one H100.", "search for sites and paths on the learned potential PET-OMat-S v1.0.0, corrected to the DFT points so far, 26 runs (49 atoms): 69 to 3,595 s each on 8 vCPUs (AMD EPYC, Intel Xeon).", "r²SCAN+rVV10 points that settle a minimum, and its search for lower states, in the DFT code, 6 runs (49 atoms): 36 to 67 s each on one H100.", "r²SCAN+rVV10 points that settle a saddle, and its search for lower states, in the DFT code, 10 runs (49 atoms): 44 to 220 s each on one H100.", "r²SCAN+rVV10 single point of a clean slab, with the search for lower states, in the DFT code (48 atoms): 245 s on 16 vCPUs (AMD EPYC 9755).", "r²SCAN+rVV10 states of a free atom in the DFT code (1 atoms): 213 s on 8 vCPUs (AMD EPYC).", "r²SCAN+rVV10 single point of a clean slab, for its band edges, in the DFT code (48 atoms): 8 s on one H100.", "r²SCAN+rVV10 single points for the adatom's vibrations in the DFT code, 2 runs (49 atoms): 24 to 29 s each on one H100.", "rev-vdW-DF2 scan of a sheet's lattice constant in the DFT code (3 atoms): 51 s on 8 vCPUs (Intel Xeon).", "rev-vdW-DF2 relaxation of a clean slab, 2 runs (48 atoms): 15 to 245 s each on 16 vCPUs (Intel Xeon).", "rev-vdW-DF2 single point of a clean slab, with the search for lower states, in the DFT code (48 atoms): 75 s on 16 vCPUs (AMD EPYC 9755).", "rev-vdW-DF2 states of a free atom in the DFT code (1 atoms): 234 s on 8 vCPUs (AMD EPYC).", "rev-vdW-DF2 points that settle a minimum, and its search for lower states, in the DFT code, 9 runs (49 atoms): 28 to 54 s each on one H100.", "rev-vdW-DF2 points that settle a saddle, and its search for lower states, in the DFT code, 6 runs (49 atoms): 32 to 87 s each on one H100.", "rev-vdW-DF2 single points that steer the search in the DFT code, 7 runs (49 atoms): 16 to 27 s each on one H100.", "PBEsol scan of a sheet's lattice constant in the DFT code (3 atoms): 34 s on 8 vCPUs (Intel Xeon).", "PBEsol relaxation of a clean slab, 2 runs (48 atoms): 13 to 53 s each on 16 vCPUs (AMD EPYC, Intel Xeon).", "PBEsol single point of a clean slab, with the search for lower states, in the DFT code (48 atoms): 61 s on 16 vCPUs (AMD EPYC 9755).", "PBEsol states of a free atom in the DFT code (1 atoms): 20 s on 8 vCPUs (AMD EPYC).", "PBEsol points that settle a minimum, and its search for lower states, in the DFT code, 7 runs (49 atoms): 29 to 61 s each on one H100.", "PBEsol points that settle a saddle, and its search for lower states, in the DFT code, 5 runs (49 atoms): 33 to 117 s each on one H100.", "PBEsol single points that steer the search in the DFT code, 5 runs (49 atoms): 10 to 15 s each on one H100.", "HSE06+D3(BJ) single point of a clean slab, with the search for lower states, in the DFT code (48 atoms): 33 s on one H100.", "HSE06+D3(BJ) states of a free atom in the DFT code (1 atoms): 105 s on 8 vCPUs (AMD EPYC 9755).", "HSE06+D3(BJ) single point of a clean slab, for its band edges, in the DFT code (48 atoms): 9 s on one H100.", "HSE06+D3(BJ) single points, with the search for lower states, in the DFT code, 2 runs (49 atoms): 70 to 132 s each on one H100.", "search for sites and paths on the learned potential PET-OMat-S v1.0.0, corrected to the DFT points so far (49 atoms): 3,040 s on 16 vCPUs (Intel Xeon)."]}